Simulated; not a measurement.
{"formula": "RbMgGaF6", "space_group": "Imma", "property": "relaxed structure and formation energy", "method": {"name": "r²SCAN", "program": "dft", "known_error": "On oxides and halides in our tests, it missed measured formation enthalpies by 0.07 eV per atom and volumes by 1% on average. Its competing phases and elements may have used any of our builds. Put on one zero, their energies agreed within 0.13 meV per atom in nine of ten, but about one magnetic run in fifty ended in another state."}, "notes": ["A learned potential took the relaxation's first steps, and DFT finished it. No distortion of lower symmetry was looked for, except any that an order of spins or orbitals brings, so the crystal may be unstable against one.", "The hull is built from a list of measured and predicted phases of these elements, in the same method. Most of those were relaxed by a learned potential and then loosely by DFT, which in a few left the potential's cell as it was.", "A label such as F1 counts that element's sites, in the structure's order.", "The formation energy is relative to bcc Rb, hcp Mg, α-Ga and F₂ molecules.", "Our list of phases has no other structure of this formula, so none was compared.", "The gap of a halide in r²SCAN is typically 25 to 35% too narrow, by our tests."], "values": {"formation_energy_eV_per_atom": -3.302, "energy_above_hull_meV_per_atom": 0, "cohesive_energy_eV_per_atom": 4.48, "band_gap_eV": 6.58, "gap_is_direct": false, "least_direct_gap_eV": 6.7, "density_g_per_cm3": 3.71, "volume_Å3_per_atom": 14.6, "magnetic_order": "none", "dimensions_of_bonding": 3, "is_polar": false, "nearest_neighbours_Å": {"Ga–F": 1.87, "Mg–F": 1.94, "Rb–F": 2.9}, "neighbours": {"Rb": "6 F (1 at 2.90, 4 at 3.12 and 1 at 3.31 Å) [6 more F at 3.55 to 3.60 Å]", "Mg": "6 F (2 at 1.94 and 4 at 1.99 Å) [MgF₆ octahedron]", "Ga": "6 F (4 at 1.87 and 2 at 1.92 Å) [GaF₆ octahedron]", "F1": "2 Mg at 1.94 Å (135° apart) and 1 Rb at 2.90 Å", "F2": "2 Ga at 1.92 Å (140° apart) and 1 Rb at 3.31 Å", "F3": "1 Ga at 1.87 Å, 1 Mg at 1.99 Å and 1 Rb at 3.12 Å"}, "shortest_distances_of_other_pairs_Å": {"Mg–Mg": 3.57, "Mg–Ga": 3.59, "Ga–Ga": 3.62}, "lowest_mixture_of_other_formulas": [{"formula": "RbGaF4", "space_group": "Pmmn", "share_of_atoms": 0.667, "formation_energy_eV_per_atom": -3.024, "structure_is_by_analogy": true}, {"formula": "MgF2", "space_group": "P4_2/mnm", "share_of_atoms": 0.333, "formation_energy_eV_per_atom": -3.835, "structure_is_from": "the Materials Project"}], "energy_above_that_mixture_meV_per_atom": -8}, "structure": {"cell": {"a": 7.149, "b": 7.233, "c": 10.163}, "sites": [["Rb", "4e", 0, 0.25, 0.6093], ["Mg", "4c", 0.25, 0.25, 0.25], ["Ga", "4a", 0, 0, 0], ["F", "4e", 0, 0.25, 0.3236], ["F", "4e", 0, 0.25, 0.9352], ["F", "16j", 0.1882, 0.0508, 0.1222]], "relaxed_in": "r²SCAN", "before_relaxation": {"source": "a calculated one from the Alexandria database", "space_group": "Imma", "cell": {"a": 7.25, "b": 7.37, "c": 10.322}, "sites": [["Rb", "4e", 0, 0.25, 0.6094], ["Mg", "4c", 0.25, 0.25, 0.25], ["Ga", "4a", 0, 0, 0], ["F", "4e", 0, 0.25, 0.3234], ["F", "4e", 0, 0.25, 0.9341], ["F", "16j", 0.1886, 0.0509, 0.1221]]}}, "notes_on_the_results": {"notes": ["Through its 6 F, Mg shares corners with 2 Mg (Mg–F–Mg 135°) and 4 Ga. Through its 6 F, Ga shares corners with 4 Mg and 2 Ga (Ga–F–Ga 140°). That count leaves out Rb.", "The relaxed crystal is itself among the listed phases, one from Alexandria.", "No moments survive from a start with parallel spins.", "The band gap is indirect, from a point near k = (0.58, 0, 0) to Γ. The least direct gap lies at Γ. Here k is in the reciprocal axes of the conventional cell."]}, "run_times": {"relaxation_and_ground_state": ["The learned potential PET-MAD, first guess at the structure, which DFT may not use (18 atoms): 16 s on 4 vCPUs (AMD EPYC).", "r²SCAN single point, 2 runs (18 atoms): 18 s (48 k-points, spin-polarised) and 34 s (144 k-points) on 4 vCPUs (Intel Xeon).", "r²SCAN relaxation (18 atoms, 48 k-points, 5 steps): 8 s on 16 vCPUs (Intel Xeon).", "r²SCAN single point with band energies (18 atoms, 48 k-points, bands at 55 k-points): 9 s on 16 vCPUs (Intel Xeon).", "r²SCAN single point with band energies (18 atoms, 48 k-points, bands at 11 k-points): 17 s on 4 vCPUs (Intel Xeon).", "Together these used 10 vCPU-minutes."]}}